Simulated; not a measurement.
{"series": "interstitial H in a stack of nitrided SiO₂ on 4H-SiC(11-20), by its depth at interface 1, 4H-SiC(11-20) under nitrided SiO₂", "what_changes": "its depth, and with it the local bonds and strain, and the potential of any built-in field, which in a glass is an accident of this small cell", "about": "These values are gathered from the members' own records, and the series may have further members that aren't given here. A pair of members is compared in the methods that have both. The methods disagree on it if two put it in opposite orders, each by more than any stated margin, and it's otherwise too close to tell if one is within that margin. Signs are counted likewise. A percentage is null where the mean size is within the margin. Agreement between methods doesn't show that they're right.", "quantities": [{"quantity": "the formation energy of charge 0, in eV, with atoms exchanged with their elements", "methods_and_checks": ["Plane-wave PAW DFT, with waves that fade out about a cutoff of 510 eV and end at 561, the one k-point (¼, ¼, ¼) and 0.01 eV of Gaussian smearing. The meta-GGA r²SCAN and the screened hybrid HSE06 each relaxed all the atoms, at a fixed lattice. Each cell is a periodic stack of 200 to 350 atoms or so, and a charge's images are corrected for in a model of layered dielectrics. Each charge has the lowest form that a search found near that site with the charge kept at the defect. Where a level lies outside the stack's gap, one of its charges is only metastable, and may lie several eV over a form that gives its carrier to the bands. A layer's band edges are calculated apart, in the same functional on a k-mesh, and lined up by the potential at its inner atoms. They are the bulk material's, and lack a thin layer's confinement, though a monolayer's are those of the lone sheet. A crystal's have r²SCAN's shift from spin–orbit coupling, which nothing else has, and a glass's lie in the tails of its bands. Against 10 measured levels of dangling bonds at Si and SiC under SiO₂, HSE06 was 0.58 eV off on average (28% of the gap). That failed our check, as it did no better between like cases than predicting no change. On Si its +1/0 levels were on average 0.31 eV too low (28%), and its 0/−1 levels 0.13 eV too high (12%). On the hollow site, which was tried afterwards, its +1/0 level was 0.43 eV too low (13%), and its 0/−1 level 0.92 eV too high (28%). Against 46 measured levels of main-group defects in bulk crystals, placed in the middle of such stacks' channels, HSE06 gave a value for 43, and was 0.13 eV off on average (7% of the gap). That missed our marks, but beat predicting no change between like cases. Against 24 measured levels of transition metals placed likewise, HSE06 was 0.18 eV off on average (13% of the gap). That passed our check. Against 9 measured levels in insulators, which are less surely assigned, HSE06 gave a value for 7, and was 0.54 eV off on average (8% of the insulator's calculated gap), mostly too low. That missed our marks, but beat predicting no change between like cases. Against 36 measured valence offsets at insulators, HSE06 was 0.73 eV off on average (36% of their size), mostly too low. That missed our marks, but beat predicting no change between like cases. HSE06's isotropic hyperfine couplings were a median of 22% from 9 measured ones. That missed our marks, but beat predicting no change between like cases."], "members": [{"member": "6.8 Å into the 4H-SiC from interface 2, 4H-SiC(11-20) under nitrided SiO₂ (started beside C82)", "HSE06": 3.0, "HISS": 3.16, "r²SCAN": 2.98}, {"member": "3.7 Å into the 4H-SiC from interface 1, 4H-SiC(11-20) under nitrided SiO₂ (started beside C114)", "HSE06": 2.98, "HISS": 3.02, "r²SCAN": 2.91}, {"member": "0.2 Å into the 4H-SiC from interface 1, 4H-SiC(11-20) under nitrided SiO₂ (started beside C130)", "HSE06": 2.61, "HISS": 2.69, "r²SCAN": 2.52}, {"member": "1.4 Å into the amorphous SiO₂ from interface 1, 4H-SiC(11-20) under nitrided SiO₂ (started beside O246)", "note": "In charge 0 and −1 the atoms ended in different forms in HSE06 and r²SCAN, so part of their difference is one of structure. In HSE06's charge 0 the H is no atom or hydride, but still a proton on an anion, and each electron beyond charge +1 lies on the stack's own atoms beside it.", "HSE06": 2.11, "HISS": 2.09, "r²SCAN": 1.96}, {"member": "2.1 Å into the amorphous SiO₂ from interface 1, 4H-SiC(11-20) under nitrided SiO₂ (started beside O251)", "note": "In charge −1 the atoms ended in different forms in HSE06 and r²SCAN, so part of their difference is one of structure. In HSE06's charge 0 the defect's rebonding has left C158 short of a bond, about 5 Å away and 0.9 Å into the 4H-SiC from interface 1, 4H-SiC(11-20) under nitrided SiO₂. In charge 0 an unpaired electron is centred there. A carrier on such an atom counts as staying at the defect, but the place given and the model of the images don't follow it there. ", "HSE06": 2.15, "HISS": 2.02, "r²SCAN": 1.96}, {"member": "2.3 Å into the amorphous SiO₂ from interface 1, 4H-SiC(11-20) under nitrided SiO₂ (started beside O200)"}, {"member": "4.9 Å into the amorphous SiO₂ from interface 2, 4H-SiC(11-20) under nitrided SiO₂ (started beside O221)", "note": "Its own record counts from the other face of 4H-SiC, whose edge differs by +0.00 eV in HSE06.", "HSE06": 2.37, "HISS": 2.34, "r²SCAN": 2.28}]}, {"quantity": "the level +1/0, in eV over the valence edge of 4H-SiC", "methods_and_checks": ["Plane-wave PAW DFT, with waves that fade out about a cutoff of 510 eV and end at 561, the one k-point (¼, ¼, ¼) and 0.01 eV of Gaussian smearing. The meta-GGA r²SCAN and the screened hybrid HSE06 each relaxed all the atoms, at a fixed lattice. Each cell is a periodic stack of 200 to 350 atoms or so, and a charge's images are corrected for in a model of layered dielectrics. Each charge has the lowest form that a search found near that site with the charge kept at the defect. Where a level lies outside the stack's gap, one of its charges is only metastable, and may lie several eV over a form that gives its carrier to the bands. A layer's band edges are calculated apart, in the same functional on a k-mesh, and lined up by the potential at its inner atoms. They are the bulk material's, and lack a thin layer's confinement, though a monolayer's are those of the lone sheet. A crystal's have r²SCAN's shift from spin–orbit coupling, which nothing else has, and a glass's lie in the tails of its bands. Against 10 measured levels of dangling bonds at Si and SiC under SiO₂, HSE06 was 0.58 eV off on average (28% of the gap). That failed our check, as it did no better between like cases than predicting no change. On Si its +1/0 levels were on average 0.31 eV too low (28%), and its 0/−1 levels 0.13 eV too high (12%). On the hollow site, which was tried afterwards, its +1/0 level was 0.43 eV too low (13%), and its 0/−1 level 0.92 eV too high (28%). Against 46 measured levels of main-group defects in bulk crystals, placed in the middle of such stacks' channels, HSE06 gave a value for 43, and was 0.13 eV off on average (7% of the gap). That missed our marks, but beat predicting no change between like cases. Against 24 measured levels of transition metals placed likewise, HSE06 was 0.18 eV off on average (13% of the gap). That passed our check. Against 9 measured levels in insulators, which are less surely assigned, HSE06 gave a value for 7, and was 0.54 eV off on average (8% of the insulator's calculated gap), mostly too low. That missed our marks, but beat predicting no change between like cases. Against 36 measured valence offsets at insulators, HSE06 was 0.73 eV off on average (36% of their size), mostly too low. That missed our marks, but beat predicting no change between like cases. HSE06's isotropic hyperfine couplings were a median of 22% from 9 measured ones. That missed our marks, but beat predicting no change between like cases."], "members": [{"member": "in charge +1, 7.3 Å into the 4H-SiC from interface 2, 4H-SiC(11-20) under nitrided SiO₂; in charge 0, 6.8 Å into the 4H-SiC from interface 2, 4H-SiC(11-20) under nitrided SiO₂ (started beside C82)", "note": "In HSE06 these two charges are never the lowest together.", "HSE06": 2.38, "HISS": 2.78, "TASK": 2.22}, {"member": "in charge +1, 3.3 Å into the 4H-SiC from interface 1, 4H-SiC(11-20) under nitrided SiO₂; in charge 0, 3.7 Å into the 4H-SiC from interface 1, 4H-SiC(11-20) under nitrided SiO₂ (started beside C114)", "note": "In HSE06 these two charges are never the lowest together.", "HSE06": 2.49, "HISS": 2.78, "TASK": 2.26, "r²SCAN": 1.98}, {"member": "in charge +1, 0.1 Å into the amorphous SiO₂ from interface 1, 4H-SiC(11-20) under nitrided SiO₂; in charge 0, 0.2 Å into the 4H-SiC from interface 1, 4H-SiC(11-20) under nitrided SiO₂ (started beside C130)", "note": "In HSE06 these two charges are never the lowest together.", "HSE06": 4.07, "HISS": 4.46, "TASK": 3.89, "r²SCAN": 3.51}, {"member": "in charge +1, 0.0 Å into the amorphous SiO₂ from interface 1, 4H-SiC(11-20) under nitrided SiO₂; in charge 0, 1.4 Å into the amorphous SiO₂ from interface 1, 4H-SiC(11-20) under nitrided SiO₂ (started beside O246)", "note": "In HSE06 these two charges are never the lowest together. In charge 0 and −1 the atoms ended in different forms in HSE06 and r²SCAN, so part of their difference is one of structure. In HSE06's charge 0 the H is no atom or hydride, but still a proton on an anion, and each electron beyond charge +1 lies on the stack's own atoms beside it.", "HSE06": 3.57, "HISS": 3.87, "TASK": 3.6, "r²SCAN": 2.96}, {"member": "in charge +1, 0.1 Å into the amorphous SiO₂ from interface 1, 4H-SiC(11-20) under nitrided SiO₂; in charge 0, 2.1 Å into the amorphous SiO₂ from interface 1, 4H-SiC(11-20) under nitrided SiO₂ (started beside O251)", "note": "In HSE06 these two charges are never the lowest together. In charge −1 the atoms ended in different forms in HSE06 and r²SCAN, so part of their difference is one of structure. In HSE06's charge 0 the defect's rebonding has left C158 short of a bond, about 5 Å away and 0.9 Å into the 4H-SiC from interface 1, 4H-SiC(11-20) under nitrided SiO₂. In charge 0 an unpaired electron is centred there. A carrier on such an atom counts as staying at the defect, but the place given and the model of the images don't follow it there. ", "HSE06": 3.69, "HISS": 3.89, "TASK": 3.03, "r²SCAN": 3.02}, {"member": "in charge +1, 0.0 Å into the amorphous SiO₂ from interface 1, 4H-SiC(11-20) under nitrided SiO₂; in charge 0, 2.3 Å into the amorphous SiO₂ from interface 1, 4H-SiC(11-20) under nitrided SiO₂ (started beside O200)", "note": "In HSE06 these two charges are never the lowest together."}, {"member": "in charge +1, 5.0 Å into the amorphous SiO₂ from interface 2, 4H-SiC(11-20) under nitrided SiO₂; in charge 0, 4.9 Å into the amorphous SiO₂ from interface 2, 4H-SiC(11-20) under nitrided SiO₂ (started beside O221)", "note": "In HSE06 these two charges are never the lowest together. Its own record counts from the other face of 4H-SiC, whose edge differs by +0.00 eV in HSE06.", "HSE06": 2.7, "HISS": 2.94, "TASK": 2.15, "r²SCAN": 2.12}]}, {"quantity": "the formation energy of charge +1, in eV, with atoms exchanged with their elements and the Fermi level at the valence edge of 4H-SiC", "methods_and_checks": ["Plane-wave PAW DFT, with waves that fade out about a cutoff of 510 eV and end at 561, the one k-point (¼, ¼, ¼) and 0.01 eV of Gaussian smearing. The meta-GGA r²SCAN and the screened hybrid HSE06 each relaxed all the atoms, at a fixed lattice. Each cell is a periodic stack of 200 to 350 atoms or so, and a charge's images are corrected for in a model of layered dielectrics. Each charge has the lowest form that a search found near that site with the charge kept at the defect. Where a level lies outside the stack's gap, one of its charges is only metastable, and may lie several eV over a form that gives its carrier to the bands. A layer's band edges are calculated apart, in the same functional on a k-mesh, and lined up by the potential at its inner atoms. They are the bulk material's, and lack a thin layer's confinement, though a monolayer's are those of the lone sheet. A crystal's have r²SCAN's shift from spin–orbit coupling, which nothing else has, and a glass's lie in the tails of its bands. Against 10 measured levels of dangling bonds at Si and SiC under SiO₂, HSE06 was 0.58 eV off on average (28% of the gap). That failed our check, as it did no better between like cases than predicting no change. On Si its +1/0 levels were on average 0.31 eV too low (28%), and its 0/−1 levels 0.13 eV too high (12%). On the hollow site, which was tried afterwards, its +1/0 level was 0.43 eV too low (13%), and its 0/−1 level 0.92 eV too high (28%). Against 46 measured levels of main-group defects in bulk crystals, placed in the middle of such stacks' channels, HSE06 gave a value for 43, and was 0.13 eV off on average (7% of the gap). That missed our marks, but beat predicting no change between like cases. Against 24 measured levels of transition metals placed likewise, HSE06 was 0.18 eV off on average (13% of the gap). That passed our check. Against 9 measured levels in insulators, which are less surely assigned, HSE06 gave a value for 7, and was 0.54 eV off on average (8% of the insulator's calculated gap), mostly too low. That missed our marks, but beat predicting no change between like cases. Against 36 measured valence offsets at insulators, HSE06 was 0.73 eV off on average (36% of their size), mostly too low. That missed our marks, but beat predicting no change between like cases. HSE06's isotropic hyperfine couplings were a median of 22% from 9 measured ones. That missed our marks, but beat predicting no change between like cases."], "members": [{"member": "7.3 Å into the 4H-SiC from interface 2, 4H-SiC(11-20) under nitrided SiO₂ (started beside C82)", "HSE06": 0.62, "HISS": 0.39, "r²SCAN": 1.06}, {"member": "3.3 Å into the 4H-SiC from interface 1, 4H-SiC(11-20) under nitrided SiO₂ (started beside C114)", "HSE06": 0.5, "HISS": 0.24, "r²SCAN": 0.93}, {"member": "0.0 Å into the amorphous SiO₂ from interface 1, 4H-SiC(11-20) under nitrided SiO₂ (started beside O246)", "note": "In charge 0 and −1 the atoms ended in different forms in HSE06 and r²SCAN, so part of their difference is one of structure. In HSE06's charge 0 the H is no atom or hydride, but still a proton on an anion, and each electron beyond charge +1 lies on the stack's own atoms beside it.", "HSE06": -1.47, "HISS": -1.78, "r²SCAN": -1.0}, {"member": "0.0 Å into the amorphous SiO₂ from interface 1, 4H-SiC(11-20) under nitrided SiO₂ (started beside O200)", "HSE06": -1.4, "HISS": -1.72, "r²SCAN": -0.93}, {"member": "0.1 Å into the amorphous SiO₂ from interface 1, 4H-SiC(11-20) under nitrided SiO₂ (started beside O251)", "note": "In charge −1 the atoms ended in different forms in HSE06 and r²SCAN, so part of their difference is one of structure. In HSE06's charge 0 the defect's rebonding has left C158 short of a bond, about 5 Å away and 0.9 Å into the 4H-SiC from interface 1, 4H-SiC(11-20) under nitrided SiO₂. In charge 0 an unpaired electron is centred there. A carrier on such an atom counts as staying at the defect, but the place given and the model of the images don't follow it there. ", "HSE06": -1.54, "HISS": -1.87, "r²SCAN": -1.06}, {"member": "0.1 Å into the amorphous SiO₂ from interface 1, 4H-SiC(11-20) under nitrided SiO₂ (started beside C130)", "HSE06": -1.45, "HISS": -1.77, "r²SCAN": -0.99}, {"member": "5.0 Å into the amorphous SiO₂ from interface 2, 4H-SiC(11-20) under nitrided SiO₂ (started beside O221)", "note": "Its own record counts from the other face of 4H-SiC, whose edge differs by +0.00 eV in HSE06.", "HSE06": -0.33, "HISS": -0.6, "r²SCAN": 0.16}], "agreement": {"margin": 0.05, "all methods": {"on_each_member's_sign": {"agree": 6, "disagree": 1}, "on_each_pair's_order": {"agree": 19, "disagree": 0, "too_close_to_tell": 2}}, "HISS against HSE06": {"on_each_member's_sign": {"agree": 7, "disagree": 0}, "on_each_pair's_order": {"agree": 19, "disagree": 0, "too_close_to_tell": 2}, "mean_difference": -0.291, "mean_absolute_difference_as_percent_of_the_mean_size": 27.9, "mean_absolute_difference_in_changes_between_members_as_percent_of_their_mean_size": 4.1}, "r²SCAN against HSE06": {"on_each_member's_sign": {"agree": 6, "disagree": 1}, "on_each_pair's_order": {"agree": 19, "disagree": 0, "too_close_to_tell": 2}, "mean_difference": 0.463, "mean_absolute_difference_as_percent_of_the_mean_size": 44.3, "mean_absolute_difference_in_changes_between_members_as_percent_of_their_mean_size": 2.3}}}, {"quantity": "the level 0/−1, in eV over the valence edge of 4H-SiC", "methods_and_checks": ["Plane-wave PAW DFT, with waves that fade out about a cutoff of 510 eV and end at 561, the one k-point (¼, ¼, ¼) and 0.01 eV of Gaussian smearing. The meta-GGA r²SCAN and the screened hybrid HSE06 each relaxed all the atoms, at a fixed lattice. Each cell is a periodic stack of 200 to 350 atoms or so, and a charge's images are corrected for in a model of layered dielectrics. Each charge has the lowest form that a search found near that site with the charge kept at the defect. Where a level lies outside the stack's gap, one of its charges is only metastable, and may lie several eV over a form that gives its carrier to the bands. A layer's band edges are calculated apart, in the same functional on a k-mesh, and lined up by the potential at its inner atoms. They are the bulk material's, and lack a thin layer's confinement, though a monolayer's are those of the lone sheet. A crystal's have r²SCAN's shift from spin–orbit coupling, which nothing else has, and a glass's lie in the tails of its bands. Against 10 measured levels of dangling bonds at Si and SiC under SiO₂, HSE06 was 0.58 eV off on average (28% of the gap). That failed our check, as it did no better between like cases than predicting no change. On Si its +1/0 levels were on average 0.31 eV too low (28%), and its 0/−1 levels 0.13 eV too high (12%). On the hollow site, which was tried afterwards, its +1/0 level was 0.43 eV too low (13%), and its 0/−1 level 0.92 eV too high (28%). Against 46 measured levels of main-group defects in bulk crystals, placed in the middle of such stacks' channels, HSE06 gave a value for 43, and was 0.13 eV off on average (7% of the gap). That missed our marks, but beat predicting no change between like cases. Against 24 measured levels of transition metals placed likewise, HSE06 was 0.18 eV off on average (13% of the gap). That passed our check. Against 9 measured levels in insulators, which are less surely assigned, HSE06 gave a value for 7, and was 0.54 eV off on average (8% of the insulator's calculated gap), mostly too low. That missed our marks, but beat predicting no change between like cases. Against 36 measured valence offsets at insulators, HSE06 was 0.73 eV off on average (36% of their size), mostly too low. That missed our marks, but beat predicting no change between like cases. HSE06's isotropic hyperfine couplings were a median of 22% from 9 measured ones. That missed our marks, but beat predicting no change between like cases."], "members": [{"member": "in charge 0, 6.8 Å into the 4H-SiC from interface 2, 4H-SiC(11-20) under nitrided SiO₂; in charge −1, 6.8 Å into the 4H-SiC from interface 1, 4H-SiC(11-20) under nitrided SiO₂ (started beside C82)", "note": "In HSE06 these two charges are never the lowest together.", "HSE06": 1.23, "TASK": 0.74, "r²SCAN": 0.84}, {"member": "in charge 0, 3.7 Å into the 4H-SiC from interface 1, 4H-SiC(11-20) under nitrided SiO₂; in charge −1, 3.8 Å into the 4H-SiC from interface 1, 4H-SiC(11-20) under nitrided SiO₂ (started beside C114)", "note": "In HSE06 these two charges are never the lowest together.", "HSE06": 1.26, "HISS": 1.67, "TASK": 0.85, "r²SCAN": 0.92}, {"member": "in charge 0, 0.2 Å into the 4H-SiC from interface 1, 4H-SiC(11-20) under nitrided SiO₂; in charge −1, 0.3 Å into the 4H-SiC from interface 1, 4H-SiC(11-20) under nitrided SiO₂ (started beside C130)", "note": "In HSE06 these two charges are never the lowest together.", "HSE06": 1.2, "HISS": 1.55, "TASK": 0.66, "r²SCAN": 0.84}, {"member": "in charge 0, 1.4 Å into the amorphous SiO₂ from interface 1, 4H-SiC(11-20) under nitrided SiO₂; in charge −1, 2.1 Å into the amorphous SiO₂ from interface 1, 4H-SiC(11-20) under nitrided SiO₂ (started beside O246)", "note": "In HSE06 these two charges are never the lowest together. In charge 0 and −1 the atoms ended in different forms in HSE06 and r²SCAN, so part of their difference is one of structure. In HSE06's charge 0 the H is no atom or hydride, but still a proton on an anion, and each electron beyond charge +1 lies on the stack's own atoms beside it.", "HSE06": 1.75, "HISS": 2.15, "TASK": 0.99, "r²SCAN": 1.35}, {"member": "in charge 0, 2.1 Å into the amorphous SiO₂ from interface 1, 4H-SiC(11-20) under nitrided SiO₂; in charge −1, 2.1 Å into the amorphous SiO₂ from interface 1, 4H-SiC(11-20) under nitrided SiO₂ (started beside O251)", "note": "In HSE06 these two charges are never the lowest together. In charge −1 the atoms ended in different forms in HSE06 and r²SCAN, so part of their difference is one of structure. In HSE06's charge 0 the defect's rebonding has left C158 short of a bond, about 5 Å away and 0.9 Å into the 4H-SiC from interface 1, 4H-SiC(11-20) under nitrided SiO₂. In charge 0 an unpaired electron is centred there. A carrier on such an atom counts as staying at the defect, but the place given and the model of the images don't follow it there. ", "HSE06": 1.71, "HISS": 2.21, "TASK": 1.53, "r²SCAN": 1.35}, {"member": "in charge 0, 2.3 Å into the amorphous SiO₂ from interface 1, 4H-SiC(11-20) under nitrided SiO₂; in charge −1, 3.7 Å into the amorphous SiO₂ from interface 1, 4H-SiC(11-20) under nitrided SiO₂ (started beside O200)", "note": "In HSE06 these two charges are never the lowest together."}, {"member": "in charge 0, 4.9 Å into the amorphous SiO₂ from interface 2, 4H-SiC(11-20) under nitrided SiO₂; in charge −1, 4.9 Å into the amorphous SiO₂ from interface 1, 4H-SiC(11-20) under nitrided SiO₂ (started beside O221)", "note": "In HSE06 these two charges are never the lowest together. Its own record counts from the other face of 4H-SiC, whose edge differs by +0.00 eV in HSE06.", "HSE06": 1.64, "HISS": 2.04, "TASK": 1.38, "r²SCAN": 1.21}]}, {"quantity": "the level +1/−1, in eV over the valence edge of 4H-SiC", "methods_and_checks": ["Plane-wave PAW DFT, with waves that fade out about a cutoff of 510 eV and end at 561, the one k-point (¼, ¼, ¼) and 0.01 eV of Gaussian smearing. The meta-GGA r²SCAN and the screened hybrid HSE06 each relaxed all the atoms, at a fixed lattice. Each cell is a periodic stack of 200 to 350 atoms or so, and a charge's images are corrected for in a model of layered dielectrics. Each charge has the lowest form that a search found near that site with the charge kept at the defect. Where a level lies outside the stack's gap, one of its charges is only metastable, and may lie several eV over a form that gives its carrier to the bands. A layer's band edges are calculated apart, in the same functional on a k-mesh, and lined up by the potential at its inner atoms. They are the bulk material's, and lack a thin layer's confinement, though a monolayer's are those of the lone sheet. A crystal's have r²SCAN's shift from spin–orbit coupling, which nothing else has, and a glass's lie in the tails of its bands. Against 10 measured levels of dangling bonds at Si and SiC under SiO₂, HSE06 was 0.58 eV off on average (28% of the gap). That failed our check, as it did no better between like cases than predicting no change. On Si its +1/0 levels were on average 0.31 eV too low (28%), and its 0/−1 levels 0.13 eV too high (12%). On the hollow site, which was tried afterwards, its +1/0 level was 0.43 eV too low (13%), and its 0/−1 level 0.92 eV too high (28%). Against 46 measured levels of main-group defects in bulk crystals, placed in the middle of such stacks' channels, HSE06 gave a value for 43, and was 0.13 eV off on average (7% of the gap). That missed our marks, but beat predicting no change between like cases. Against 24 measured levels of transition metals placed likewise, HSE06 was 0.18 eV off on average (13% of the gap). That passed our check. Against 9 measured levels in insulators, which are less surely assigned, HSE06 gave a value for 7, and was 0.54 eV off on average (8% of the insulator's calculated gap), mostly too low. That missed our marks, but beat predicting no change between like cases. Against 36 measured valence offsets at insulators, HSE06 was 0.73 eV off on average (36% of their size), mostly too low. That missed our marks, but beat predicting no change between like cases. HSE06's isotropic hyperfine couplings were a median of 22% from 9 measured ones. That missed our marks, but beat predicting no change between like cases."], "members": [{"member": "in charge +1, 7.3 Å into the 4H-SiC from interface 2, 4H-SiC(11-20) under nitrided SiO₂; in charge −1, 6.8 Å into the 4H-SiC from interface 1, 4H-SiC(11-20) under nitrided SiO₂ (started beside C82)", "HSE06": 1.8, "HISS": 2.15, "TASK": 1.48, "r²SCAN": 1.38}, {"member": "in charge +1, 3.3 Å into the 4H-SiC from interface 1, 4H-SiC(11-20) under nitrided SiO₂; in charge −1, 3.8 Å into the 4H-SiC from interface 1, 4H-SiC(11-20) under nitrided SiO₂ (started beside C114)", "HSE06": 1.87, "HISS": 2.22, "TASK": 1.56, "r²SCAN": 1.45}, {"member": "in charge +1, 0.1 Å into the amorphous SiO₂ from interface 1, 4H-SiC(11-20) under nitrided SiO₂; in charge −1, 0.3 Å into the 4H-SiC from interface 1, 4H-SiC(11-20) under nitrided SiO₂ (started beside C130)", "HSE06": 2.63, "HISS": 3.01, "TASK": 2.27, "r²SCAN": 2.17}, {"member": "in charge +1, 0.0 Å into the amorphous SiO₂ from interface 1, 4H-SiC(11-20) under nitrided SiO₂; in charge −1, 2.1 Å into the amorphous SiO₂ from interface 1, 4H-SiC(11-20) under nitrided SiO₂ (started beside O246)", "note": "In charge 0 and −1 the atoms ended in different forms in HSE06 and r²SCAN, so part of their difference is one of structure. In HSE06's charge 0 the H is no atom or hydride, but still a proton on an anion, and each electron beyond charge +1 lies on the stack's own atoms beside it.", "HSE06": 2.66, "HISS": 3.01, "TASK": 2.3, "r²SCAN": 2.16}, {"member": "in charge +1, 0.1 Å into the amorphous SiO₂ from interface 1, 4H-SiC(11-20) under nitrided SiO₂; in charge −1, 2.1 Å into the amorphous SiO₂ from interface 1, 4H-SiC(11-20) under nitrided SiO₂ (started beside O251)", "note": "In charge −1 the atoms ended in different forms in HSE06 and r²SCAN, so part of their difference is one of structure. In HSE06's charge 0 the defect's rebonding has left C158 short of a bond, about 5 Å away and 0.9 Å into the 4H-SiC from interface 1, 4H-SiC(11-20) under nitrided SiO₂. In charge 0 an unpaired electron is centred there. A carrier on such an atom counts as staying at the defect, but the place given and the model of the images don't follow it there. ", "HSE06": 2.7, "HISS": 3.05, "TASK": 2.28, "r²SCAN": 2.19}, {"member": "in charge +1, 0.0 Å into the amorphous SiO₂ from interface 1, 4H-SiC(11-20) under nitrided SiO₂; in charge −1, 3.7 Å into the amorphous SiO₂ from interface 1, 4H-SiC(11-20) under nitrided SiO₂ (started beside O200)", "HSE06": 2.75, "HISS": 3.14, "TASK": 2.37, "r²SCAN": 2.25}, {"member": "in charge +1, 5.0 Å into the amorphous SiO₂ from interface 2, 4H-SiC(11-20) under nitrided SiO₂; in charge −1, 4.9 Å into the amorphous SiO₂ from interface 1, 4H-SiC(11-20) under nitrided SiO₂ (started beside O221)", "note": "Its own record counts from the other face of 4H-SiC, whose edge differs by +0.00 eV in HSE06.", "HSE06": 2.17, "HISS": 2.49, "TASK": 1.77, "r²SCAN": 1.67}], "agreement": {"margin": 0.05, "HISS against HSE06": {"on_each_member's_sign": {"agree": 7, "disagree": 0}, "on_each_pair's_order": {"agree": 17, "disagree": 0, "too_close_to_tell": 4}, "mean_difference": 0.356, "mean_absolute_difference_as_percent_of_the_mean_size": 15.0, "mean_absolute_difference_in_changes_between_members_as_percent_of_their_mean_size": 5.4}, "TASK against HSE06": {"on_each_member's_sign": {"agree": 7, "disagree": 0}, "on_each_pair's_order": {"agree": 17, "disagree": 0, "too_close_to_tell": 4}, "mean_difference": -0.364, "mean_absolute_difference_as_percent_of_the_mean_size": 15.4, "mean_absolute_difference_in_changes_between_members_as_percent_of_their_mean_size": 10.2}, "r²SCAN against HSE06": {"on_each_member's_sign": {"agree": 7, "disagree": 0}, "on_each_pair's_order": {"agree": 17, "disagree": 0, "too_close_to_tell": 4}, "mean_difference": -0.473, "mean_absolute_difference_as_percent_of_the_mean_size": 20.0, "mean_absolute_difference_in_changes_between_members_as_percent_of_their_mean_size": 9.4}}}, {"quantity": "the formation energy of charge −1, in eV, with atoms exchanged with their elements and the Fermi level at the valence edge of 4H-SiC", "methods_and_checks": ["Plane-wave PAW DFT, with waves that fade out about a cutoff of 510 eV and end at 561, the one k-point (¼, ¼, ¼) and 0.01 eV of Gaussian smearing. The meta-GGA r²SCAN and the screened hybrid HSE06 each relaxed all the atoms, at a fixed lattice. Each cell is a periodic stack of 200 to 350 atoms or so, and a charge's images are corrected for in a model of layered dielectrics. Each charge has the lowest form that a search found near that site with the charge kept at the defect. Where a level lies outside the stack's gap, one of its charges is only metastable, and may lie several eV over a form that gives its carrier to the bands. A layer's band edges are calculated apart, in the same functional on a k-mesh, and lined up by the potential at its inner atoms. They are the bulk material's, and lack a thin layer's confinement, though a monolayer's are those of the lone sheet. A crystal's have r²SCAN's shift from spin–orbit coupling, which nothing else has, and a glass's lie in the tails of its bands. Against 10 measured levels of dangling bonds at Si and SiC under SiO₂, HSE06 was 0.58 eV off on average (28% of the gap). That failed our check, as it did no better between like cases than predicting no change. On Si its +1/0 levels were on average 0.31 eV too low (28%), and its 0/−1 levels 0.13 eV too high (12%). On the hollow site, which was tried afterwards, its +1/0 level was 0.43 eV too low (13%), and its 0/−1 level 0.92 eV too high (28%). Against 46 measured levels of main-group defects in bulk crystals, placed in the middle of such stacks' channels, HSE06 gave a value for 43, and was 0.13 eV off on average (7% of the gap). That missed our marks, but beat predicting no change between like cases. Against 24 measured levels of transition metals placed likewise, HSE06 was 0.18 eV off on average (13% of the gap). That passed our check. Against 9 measured levels in insulators, which are less surely assigned, HSE06 gave a value for 7, and was 0.54 eV off on average (8% of the insulator's calculated gap), mostly too low. That missed our marks, but beat predicting no change between like cases. Against 36 measured valence offsets at insulators, HSE06 was 0.73 eV off on average (36% of their size), mostly too low. That missed our marks, but beat predicting no change between like cases. HSE06's isotropic hyperfine couplings were a median of 22% from 9 measured ones. That missed our marks, but beat predicting no change between like cases."], "members": [{"member": "6.8 Å into the 4H-SiC from interface 1, 4H-SiC(11-20) under nitrided SiO₂ (started beside C82)", "HSE06": 4.23, "HISS": 4.68, "r²SCAN": 3.83}, {"member": "3.8 Å into the 4H-SiC from interface 1, 4H-SiC(11-20) under nitrided SiO₂ (started beside C114)", "HSE06": 4.24, "HISS": 4.69, "r²SCAN": 3.83}, {"member": "0.3 Å into the 4H-SiC from interface 1, 4H-SiC(11-20) under nitrided SiO₂ (started beside C130)", "HSE06": 3.81, "HISS": 4.25, "r²SCAN": 3.36}, {"member": "2.1 Å into the amorphous SiO₂ from interface 1, 4H-SiC(11-20) under nitrided SiO₂ (started beside O246)", "note": "In charge 0 and −1 the atoms ended in different forms in HSE06 and r²SCAN, so part of their difference is one of structure. In HSE06's charge 0 the H is no atom or hydride, but still a proton on an anion, and each electron beyond charge +1 lies on the stack's own atoms beside it.", "HSE06": 3.86, "HISS": 4.24, "r²SCAN": 3.32}, {"member": "2.1 Å into the amorphous SiO₂ from interface 1, 4H-SiC(11-20) under nitrided SiO₂ (started beside O251)", "note": "In charge −1 the atoms ended in different forms in HSE06 and r²SCAN, so part of their difference is one of structure. In HSE06's charge 0 the defect's rebonding has left C158 short of a bond, about 5 Å away and 0.9 Å into the 4H-SiC from interface 1, 4H-SiC(11-20) under nitrided SiO₂. In charge 0 an unpaired electron is centred there. A carrier on such an atom counts as staying at the defect, but the place given and the model of the images don't follow it there. ", "HSE06": 3.86, "HISS": 4.24, "r²SCAN": 3.31}, {"member": "3.7 Å into the amorphous SiO₂ from interface 1, 4H-SiC(11-20) under nitrided SiO₂ (started beside O200)", "HSE06": 4.1, "HISS": 4.56, "r²SCAN": 3.57}, {"member": "4.9 Å into the amorphous SiO₂ from interface 1, 4H-SiC(11-20) under nitrided SiO₂ (started beside O221)", "note": "Its own record counts from the other face of 4H-SiC, whose edge differs by +0.00 eV in HSE06.", "HSE06": 4.01, "HISS": 4.38, "r²SCAN": 3.5}], "agreement": {"margin": 0.05, "all methods": {"on_each_member's_sign": {"agree": 7, "disagree": 0}, "on_each_pair's_order": {"agree": 17, "disagree": 0, "too_close_to_tell": 4}}, "HISS against HSE06": {"on_each_member's_sign": {"agree": 7, "disagree": 0}, "on_each_pair's_order": {"agree": 17, "disagree": 0, "too_close_to_tell": 4}, "mean_difference": 0.419, "mean_absolute_difference_as_percent_of_the_mean_size": 10.4, "mean_absolute_difference_in_changes_between_members_as_percent_of_their_mean_size": 21.1}, "r²SCAN against HSE06": {"on_each_member's_sign": {"agree": 7, "disagree": 0}, "on_each_pair's_order": {"agree": 17, "disagree": 0, "too_close_to_tell": 4}, "mean_difference": -0.484, "mean_absolute_difference_as_percent_of_the_mean_size": 12.1, "mean_absolute_difference_in_changes_between_members_as_percent_of_their_mean_size": 34.8}}}]}